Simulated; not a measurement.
{"step": "HCOOH* → CHOH* + O*", "covered_by": "(MeCp)*, 3 in the cell, or 1.6 a nm²", "abbreviations": {"MeCp": "methylcyclopentadienyl, C6H7"}, "face": "Ir(211)", "about": "Part of a network of reactions for the thermal atomic layer deposition of Ir on itself. The slab was cut from the crystal at rev-vdW-DF2's lattice (a = 3.859 Å), and is 8.5 Å thick, with its lowest 50% of atoms held. It has (111) terraces three atoms wide, between (100) steps. In rev-vdW-DF2's tests of this slab with Cl, CO and an adatom, a finer k-mesh than the energies' moved an energy of adsorption by up to 0.008 eV (0.4%), a wider cell (where the site was the same) by 0.009 eV (0.5%), and more held layers by 0.02 eV (1.2%), where the percentages are of those energies' mean size.", "method": "Plane-wave PAW DFT in our DFT code. rev-vdW-DF2 made the structures and vibrations, from starts that learned potentials proposed, and r²SCAN+rVV10, optB88-vdW and RPBE are single points on those structures. optB88-vdW is close kin to rev-vdW-DF2, so their agreement shows little. RPBE has no dispersion, so it binds large fragments too weakly, to the slab and to each other. A star marks what is adsorbed. Energies are electronic, with no zero-point energy unless they say so. PET-MAD ran with D3 dispersion. The slab is Ir120, with its lowest 60 atoms held, in a cell of 1.82 nm² by 25 Å, with a dipole correction. Its k-mesh is 2×2 shifted for structures and 2×2 shifted for energies, which are extrapolated from a Gaussian smearing of 0.2 eV. Each energy had a search for lower electronic states. rev-vdW-DF2's also tested for a magnet, and the other methods have spin only where it found one. In a bond or a structure the slab's atoms are marked (s) and the layer's (l), and z is from the slab's highest atom under the layer alone. Atoms count as bonded within 1.22 times the sum of their covalent radii plus 0.1 Å, and hollows of different stacking aren't told apart. Wavenumbers are with the slab held still, so by the reduced mass the stretch of a bond to one of its atoms is too low, by up to about half where that atom is much the lighter. The layer is held still too, so the stretch of a heavy atom's bond to one of its light atoms can be several times too low. The layer's copies are spectators, and whatever the equation names is added to them. Every structure has that same count, which stay whole on the slab but are arranged anew, and its energy is taken against the layer alone, as its own search arranged it, which needn't be the lowest way. What is added can squeeze the spectators into the rest of a small cell, which can cost more than on a wide face at this coverage. Only a metal atom that is added, bare or in a complex, may bond to spectators, and not if one of its ligands is their like. Any other bond to one counts as another species, and so as another step. Whether such a layer would form, or last at a process's temperature, isn't tested here. Each reactant and product is at its lowest found, in a cell of its own with the whole layer.", "the_layer_alone_in_rev-vdW-DF2": {"copies_by_their_bonds": {"C to 1 Ir (×5)": 2, "C to 1 Ir (×4)": 1}}, "search": "The learned potential PET-MAD began 18 scans and 40 guesses with the bonds half made, tried tops in 64 further arrangements of the spectators, and refined the lowest. DFT tried 3 of its lowest paths, and a lower one may exist. Moves between sites, of the spectators too, are taken to be faster than the step.", "known_errors": ["Against 15 barriers of small molecules on Ru, Rh, Ir and NiAl, derived from measurements (three are those of functionals that match molecular beams, one of them RPBE), the mean absolute error was 0.41 eV (46% of the mean size) in rev-vdW-DF2, 0.50 (55%) in r²SCAN+rVV10, 0.35 (39%) in optB88-vdW and 0.16 (18%) in RPBE. On average rev-vdW-DF2 put the 7 from the gas 0.56 eV (77%) too low, the 5 splittings on the surface 0.29 eV (31%) too low and the 3 recombinations 0.28 eV (22%) too high. In rev-vdW-DF2, 29 differences between them of over 0.2 eV (0.87 on average) were 58% off, and 86% had the right sign. So rev-vdW-DF2 missed our pass mark (0.2 eV and 25%, with differences under 50% off and 85% right in sign). RPBE met it. Trends between faces are barely tested. No measured case had a halogen, a precursor or a large ligand, or was on Mo or a silicide.", "That check is of clean faces. Among spectators only two values were checked, water's binding among O on Ru and CO's barrier to burning among O on Rh (with 0.44 of a layer, against the measured 0.5), and the mean absolute error was 0.18 eV (20% of the mean size) in rev-vdW-DF2, 0.33 (37%) in r²SCAN+rVV10, 0.18 (21%) in optB88-vdW and 0.27 (30%) in RPBE. These are too few for a pass.", "A lower arrangement may exist. A fragment that is no step's reactant has seldom had such a start.", "Of 161 random states and tops on covered faces, a search twice as long from another seed found one lower by over 0.1 eV for 29 (18%), by 1.12 eV at most, and only a higher one for 25. It found one for 1 of the 2 that had none.", "In 14 random cases with no spin in the narrower cells, VASP's r²SCAN+rVV10 gave the saddles' heights over their two ends within 0.008 eV of this program's on average (1.0% of their mean size), and 0.04 eV at worst."], "outcome": "The top is a saddle that was converged on DFT's forces, with a negative curvature along its mode. DFT relaxations from its two sides gave the structures before and after it. Those could stop at 0.05 eV/Å, so either may be a shelf and no true minimum.", "top_above_the_reactants_eV": {"covered": {"rev-vdW-DF2": 0.55, "r²SCAN+rVV10": 0.61, "optB88-vdW": 0.56, "RPBE": 0.6, "range": "0.06 eV, 10% of their mean size (0.06 eV without RPBE)"}, "clean": {"rev-vdW-DF2": 0.64, "r²SCAN+rVV10": 0.68, "optB88-vdW": 0.65, "RPBE": 0.87}}, "top_above_the_free_molecule_eV": {"covered": {"rev-vdW-DF2": -0.53, "r²SCAN+rVV10": -0.71, "optB88-vdW": -0.55, "RPBE": 0.28, "range": "0.99 eV, 191% of their mean size (0.18 eV without RPBE)", "signs": "differ, but only by RPBE's"}, "clean": {"rev-vdW-DF2": -0.47, "r²SCAN+rVV10": -0.67, "optB88-vdW": -0.47, "RPBE": 0.4}}, "top_above_the_products_eV": {"covered": {"rev-vdW-DF2": 1.22, "r²SCAN+rVV10": 1.33, "optB88-vdW": 1.2, "RPBE": 1.21, "range": "0.13 eV, 10% of their mean size (0.13 eV without RPBE)"}, "clean": {"rev-vdW-DF2": 1.24, "r²SCAN+rVV10": 1.34, "optB88-vdW": 1.22, "RPBE": 1.36}}, "reaction_energy_eV": {"covered": {"rev-vdW-DF2": -0.67, "r²SCAN+rVV10": -0.72, "optB88-vdW": -0.64, "RPBE": -0.61, "range": "0.11 eV, 17% of their mean size (0.08 eV without RPBE)", "signs": "agree"}, "clean": {"rev-vdW-DF2": -0.6, "r²SCAN+rVV10": -0.67, "optB88-vdW": -0.57, "RPBE": -0.49}}, "rise_of_the_top_from_the_clean_face_eV": {"rev-vdW-DF2": -0.06, "r²SCAN+rVV10": -0.04, "optB88-vdW": -0.08, "RPBE": -0.12, "range": "0.08 eV, of values near zero (0.04 eV without RPBE)", "signs": "agree"}, "rates": {"about": "By transition-state theory, at kT/h over the highest in free energy of the top and the two sides, with no tunnelling, diffusion or count of equivalent paths. Where two fragments meet, a constant is per site, and is to be multiplied by both coverages. The adsorbate's atoms vibrate harmonically on a rigid slab, with imaginary modes and those under 50 cm⁻¹ raised to that, which understates the entropy of what is loosely bound. They leave out the layer's own vibrations and the entropy of its arrangements.", "°C": [200, 300, 400], "forward": {"rev-vdW-DF2_zero_point_change_to_the_top_eV": -0.04, "rev-vdW-DF2_prefactor_over_the_top_at_300_°C_per_s": "1.6e+12", "log10_rate_constant_per_s": {"rev-vdW-DF2": [6.7, 7.7, 8.4], "r²SCAN+rVV10": [6.1, 7.2, 8.0], "optB88-vdW": [6.7, 7.7, 8.4], "RPBE": [6.2, 7.3, 8.1], "range": [0.6, 0.5, 0.4], "range_without_RPBE": [0.6, 0.5, 0.4]}}, "backward": {"rev-vdW-DF2_zero_point_change_to_the_top_eV": 0.0, "rev-vdW-DF2_prefactor_over_the_top_at_300_°C_per_s": "7.5e+12", "log10_rate_constant_per_s": {"rev-vdW-DF2": [-0.2, 2.1, 3.7], "r²SCAN+rVV10": [-1.3, 1.2, 2.9], "optB88-vdW": [0.1, 2.3, 3.9], "RPBE": [0.0, 2.2, 3.8], "range": [1.4, 1.1, 1.0], "range_without_RPBE": [1.4, 1.1, 1.0]}}, "from_the_gas": {"about": "Of an ideal gas that is trapped at every collision, and then either leaves or takes this step, on 15 sites a nm². It assumes a free way to where the path begins, which may be a ready hole in the layer, so the real chance may be orders of magnitude lower.", "collisions_per_site_and_s_at_10_Pa": [12000.0, 11000.0, 10000.0], "log10_chance_per_collision_if_the_way_in_is_free": {"rev-vdW-DF2": [0.0, -0.2, -0.5], "r²SCAN+rVV10": [0.0, 0.0, 0.0], "optB88-vdW": [0.0, -0.1, -0.3], "RPBE": [-7.4, -6.8, -6.3], "range": [7.4, 6.8, 6.3], "range_without_RPBE": [0.0, 0.2, 0.5]}}}, "in_rev-vdW-DF2": {"apart": {"HCOOH*": "O to 1 Ir", "CHOH*": "C to 2 Ir", "O*": "O to 2 Ir"}, "along_the_path": {"before": {"eV_against_the_top_on_the_structures_mesh": -0.6, "parting_O1–C2_Å": 1.38, "bonded": "O to 1 Ir; C to 1 Ir"}, "top": {"eV_against_the_top_on_the_structures_mesh": 0.0, "parting_O1–C2_Å": 1.98, "bonded": "O to 1 Ir; C to 1 Ir"}, "after": {"eV_against_the_top_on_the_structures_mesh": -0.6, "parting_O1–C2_Å": 4.03, "bonded": "O to 1 Ir; C to 2 Ir"}}, "at_the_top": {"bonds_to_the_slab_Å": {"O1–Ir(s)": [1.82], "C2–Ir(s)": [1.99]}, "own_bonds_Å": {"C2–H3": 1.1, "C2–O4": 1.33, "O4–H5": 1.0}, "bader_charge_e": -0.58, "bader_charges_e": {"O1": -0.73, "C2": 0.62, "H3": 0.08, "O4": -1.1, "H5": 0.56}, "work_function_eV": {"the_layer_alone": 4.12, "with_it": 4.2}, "wavenumbers_cm-1": "384i 85 101 167 279 357 531 586 687 940 1146 1221 1346 2996 3220", "to_the_nearest_spectators_Å": ["O1–H(l) 2.28", "O4–H(l) 3.40", "H3–H(l) 3.57"], "structure_Å": "O1 0.00 0.00 1.70; C2 0.60 -1.88 1.73; H3 0.00 -2.01 2.64; O4 1.89 -1.77 2.02; H5 2.41 -1.78 1.17; Ir(s) -0.65 0.14 0.01; Ir(s) -0.10 -2.50 -0.03; H(l) 0.26 2.04 2.70; H(l) 4.50 0.41 2.11; H(l) -3.26 -3.47 2.67"}}, "notes": ["Some of the clean face's values are from a cell of another width."], "doubts": ["The barrier to getting through the layer from the gas has no estimate here, and may be what limits this step."], "run_times": ["a search for a fragment's layers with the learned potential PET-MAD (224 atoms): 5,634 s on 16 vCPUs (AMD EPYC).", "anneals by molecular dynamics, and relaxations with a learned potential, and not DFT (159 atoms): 67 s on one shared H100.", "relaxations with a learned potential, and not DFT (159 atoms): 1 s on one shared H100.", "rev-vdW-DF2 relaxation of a slab in our DFT code, 4 runs (159 atoms): 487 to 920 s each on 16 vCPUs (AMD EPYC).", "rev-vdW-DF2 single point on a slab in our DFT code, with a search for lower electronic states, 4 runs (159 to 164 atoms): 77 to 1,187 s each on 16 vCPUs (AMD EPYC, Intel Xeon).", "a search for a fragment's poses with the learned potential PET-MAD (125 atoms): 1,403 s on 16 vCPUs (Intel Xeon).", "a search for a step's saddles with the learned potential PET-MAD, 2 runs (125 to 164 atoms): 1,282 to 2,946 s each on 16 vCPUs (Intel Xeon).", "a search for a fragment's poses among spectators with the learned potential PET-MAD (164 atoms): 547 s on 16 vCPUs (AMD EPYC).", "rev-vdW-DF2 search for a saddle and its ends in our DFT code, with the learned potential PET-MAD choosing the steps (164 atoms): 3,789 s on 16 vCPUs (Intel Xeon).", "r²SCAN+rVV10 single point on a slab in our DFT code, with a search for lower electronic states, 2 runs (159 to 164 atoms): 339 to 592 s each on 16 vCPUs (AMD EPYC, Intel Xeon).", "optB88-vdW single point on a slab in our DFT code, with a search for lower electronic states, 2 runs (159 to 164 atoms): 210 to 430 s each on 16 vCPUs (Intel Xeon).", "RPBE single point on a slab in our DFT code, with a search for lower electronic states, 2 runs (159 to 164 atoms): 82 to 173 s each on 16 vCPUs (AMD EPYC, Intel Xeon).", "rev-vdW-DF2 force constants of an adsorbate by finite differences in our DFT code (164 atoms): 5,128 s on 16 vCPUs (Intel Xeon)."]}